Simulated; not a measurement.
{"formula": "TlCuThSe3", "space_group": "Cmcm", "property": "point defect", "of": {"defect": "Cr on Cu's site"}, "method": {"name": "HSE06 supercell at one k-point, with the atoms held where r²SCAN+rVV10 left them after a search in PBEsol, and corrected for its size", "program": "VASP 6.6.1, with our DFT code for the band gap and the permittivities, and pydefect 0.10.1 for the correction", "known_error": "Twelve levels of V to Ni in five semiconductors, none an oxide or halide, lay 0.2 eV too near the valence band on average and up to 0.75."}, "notes": ["Charges from +3 to −3 were calculated, in a supercell of 48 atoms whose images lie 9.5 Å apart. There, at one mean-value k-point, away from Γ, VASP relaxed 41 defect structures with PBEsol, and then, with r²SCAN+rVV10, the best at each charge that the defect held. A relaxation stops, often at its first step in the second functional, once it is predicted to gain under 4 meV more in the first or 8 meV in the second, and that gain is counted. One that runs out of steps may have up to 50 meV left. The size correction (after Kumagai and Oba) uses a static permittivity of 15 to 21 by axis.", "Only the nearest neighbours are listed, so longer bonds may be left out.", "The remaining notes are on the crystal's structure and ground state.", "r²SCAN+rVV10 puts Cu's and Ag's filled d levels too high, so such a compound's gap is typically 0.6 to 1.1 eV too narrow, and can close."], "caution": "Some of these results are doubtful; see the notes after them.", "values": {"host_band_gap_eV": 2.26, "stable_charges": [1, 0], "transition_levels": [{"charges": "+1/0", "above_valence_band_eV": 0.8, "below_conduction_band_eV": 1.46}]}, "structure": {"cell": {"a": 4.173, "b": 14.232, "c": 10.887}, "sites": [["Tl", "4c", 0, 0.2518, 0.25], ["Cu", "4c", 0, 0.5343, 0.25], ["Th", "4a", 0, 0, 0], ["Se", "4c", 0, 0.9328, 0.25], ["Se", "8f", 0, 0.367, 0.5664]], "relaxed_in": "r²SCAN+rVV10", "starting_structure": "a measured one from the Crystallography Open Database"}, "ground_state": {"method": "r²SCAN+rVV10", "program": "our DFT code", "energy_above_hull_meV_per_atom": 0, "magnetic_order": "none"}, "notes_on_the_results": {"notes": ["VASP then ran HSE06 on six of the defect's structures and on the perfect cell, with the atoms held. Those are the states that were stable in r²SCAN or might become so, with any other spin that lay lowest in PBEsol but that neither of the two could hold, and the hybrid hasn't tested any other charge. The valence-band top is the perfect cell's highest level, moved by r²SCAN's step from its k-point to the true top, and the gap of 2.3 eV is HSE06's by our DFT code. These values leave out spin–orbit coupling, which narrows the ground state's gap by 0.02 eV.", "As the Fermi level rises through the gap, the defect's charge goes from +1 to 0. (+1/0) lies 0.80 eV above the valence-band top and 1.46 eV below the conduction-band bottom. No negative state was found to be stable in the gap (though the crossing (0/−1) lies only 0.07 eV inside the conduction band).", "Counting from the valence-band top, the study from r²SCAN+rVV10's energies, in the same gap, has (+2/+1) at 0.15 eV; (+1/0) at 0.72 eV; (0/−1) at 2.19 eV.", "At a charge of +1, with four unpaired electrons and 93% of the atoms' spin on one Cr, it has 4 Se at 2.51 Å, where Cu had 4 Se at 2.44 to 2.54 Å. At a charge of 0, with five unpaired electrons and 92% of the atoms' spin on one Cr, it has 4 Se at 2.54 to 2.60 Å, where Cu had 4 Se at 2.44 to 2.54 Å.", "In HSE06 some of the charge is in a band at a charge of +3, so that state is left out.", "Where Cr has a partly filled d or f shell, its levels are less sure, since its structures and spins come from semilocal functionals, and a hybrid too can misplace such a shell. Much of the conduction-band bottom lies on Th, whose 5f levels r²SCAN+rVV10 misplaces, so the defect's levels are less sure than usual."]}, "run_times": {"this_property": ["Our DFT code, r²SCAN single point, 2 runs (12 atoms): 15 s (48 k-points) and 26 s (144 k-points) on 4 vCPUs (AMD EPYC).", "Our DFT code, r²SCAN single point with band energies (12 atoms, 48 k-points, bands at 52 k-points): 11 s on 16 vCPUs (AMD EPYC).", "Our DFT code, r²SCAN single point with band energies (12 atoms, 48 k-points, bands at 16 k-points): 23 s on 4 vCPUs (AMD EPYC).", "Our DFT code, HSE06 single point with band energies (12 atoms, 48 k-points, bands at 2 k-points): 3.6 min on 16 vCPUs (Intel Xeon).", "Our DFT code, r²SCAN single point with band energies (12 atoms, 81 k-points, bands at 4 k-points): 17 s on 4 vCPUs (Intel Xeon).", "Our DFT code, r²SCAN DFPT Γ-point phonons, permittivity and Born charges with their ground state (12 atoms, 81 k-points, further k-points of its own for the field's response): 50 s on 16 vCPUs (AMD EPYC).", "pydefect, finite-size charge corrections, 47 runs: 1 to 3 s each on 4 vCPUs, summing to 97 s.", "Its runs, timed or not, include those on the perfect crystal, and the semilocal search for the defect's structures."]}}